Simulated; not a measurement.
{"formula": "Cu2(OH)3Cl", "space_group": "C2/m", "property": "relaxed structure and formation energy", "method": {"name": "r²SCAN", "program": "dft", "known_error": "On oxides and halides in our tests, it missed measured formation enthalpies by 0.07 eV per atom and volumes by 1% on average. Its competing phases and elements may have used any of our builds. Put on one zero, their energies agreed within 0.13 meV per atom in nine of ten, but about one magnetic run in fifty ended in another state."}, "notes": ["The hull is built from a list of measured and predicted phases of these elements, in the same method. Most of those were relaxed by a learned potential and then loosely by DFT, which in a few left the potential's cell as it was.", "In our tests the cohesive energies of 22 transition metals missed by 0.4 eV per atom on average, and a compound carries its elements' errors in proportion.", "The formation energy leaves out zero-point energy, which matters with so much hydrogen.", "A label such as Cu1 counts that element's sites, in the structure's order.", "The formation energy is relative to fcc Cu, O₂ molecules, H₂ molecules and Cl₂ molecules.", "r²SCAN can choose the wrong magnetic order, or give one to a crystal that really has none."], "caution": "Some of these results are doubtful; see the notes after them.", "structure": {"cell": {"a": 10.021, "b": 6.824, "c": 6.147, "beta": 116.3}, "sites": [["Cu", "2a", 0, 0, 0], ["Cu", "2c", 0, 0, 0.5], ["Cu", "4e", 0.25, 0.25, 0], ["O", "4i", 0.2179, 0, 0.1441], ["O", "8j", 0.0475, 0.193, 0.7602], ["H", "4i", 0.2634, 0, 0.3221], ["H", "8j", 0.0208, 0.3043, 0.2842], ["Cl", "4i", 0.3131, 0, 0.6914]], "relaxed_in": "r²SCAN", "before_relaxation": {"source": "a calculated one from the Materials Project", "space_group": "C2/m", "cell": {"a": 10.123, "b": 6.911, "c": 6.161, "beta": 115.9}, "sites": [["Cu", "2a", 0, 0, 0], ["Cu", "2c", 0, 0, 0.5], ["Cu", "4e", 0.25, 0.25, 0], ["O", "4i", 0.2211, 0, 0.1455], ["O", "8j", 0.0446, 0.1909, 0.7662], ["H", "4i", 0.2638, 0, 0.3252], ["H", "8j", 0.025, 0.3013, 0.274], ["Cl", "4i", 0.3138, 0, 0.6874]]}}, "values": {"formation_energy_eV_per_atom": -0.911, "energy_above_hull_meV_per_atom": 6, "cohesive_energy_eV_per_atom": 3.65, "band_gap_eV": 0.48, "gap_is_direct": false, "least_direct_gap_eV": 0.78, "density_g_per_cm3": 3.76, "volume_Å3_per_atom": 10.47, "magnetic_order": "ferrimagnetic", "kind_of_order_is_decided_in_this_method": true, "net_moment_μB_per_formula_unit": 0.0, "dimensions_of_bonding": 3, "is_polar": false, "nearest_neighbours_Å": {"O–H": 0.98, "Cu–O": 1.95, "H–Cl": 2.09}, "neighbours": {"Cu1": "6 O (2 at 1.96 and 4 at 2.18 Å) [CuO₆ octahedron, uneven bonds, angles 74 to 106°]", "Cu2 and Cu3": "4 O at 1.95 to 2.01 Å and 2 Cl at 2.82 Å [CuO₄Cl₂ octahedron, uneven bonds, angles 81 to 99°]", "O1 and O2": "1 H at 0.98 Å and 3 Cu at 1.95 to 2.18 Å", "H1 and H2": "1 O at 0.98 Å, facing 1 Cl at 2.09 to 2.10 Å (O–H···Cl 163 to 168°)", "Cl": "3 H (2 at 2.09 and 1 at 2.10 Å) (bonded to other atoms) and 3 Cu at 2.82 Å"}, "shortest_distances_of_other_pairs_Å": {"Cu–Cu": 3.03}, "lowest_mixture_of_other_formulas": [{"formula": "Cu(OH)Cl", "space_group": "P2_1/c", "share_of_atoms": 0.444, "formation_energy_eV_per_atom": -0.878, "structure_is_from": "the Materials Project"}, {"formula": "H2O", "space_group": "Cmc2_1", "share_of_atoms": 0.333, "formation_energy_eV_per_atom": -1.045, "structure_is_from": "the Materials Project"}, {"formula": "CuO", "space_group": "C2/c", "share_of_atoms": 0.222, "formation_energy_eV_per_atom": -0.771, "structure_is_from": "the Materials Project"}], "energy_above_that_mixture_meV_per_atom": -2}, "measured": ["Measured at an unlisted temperature, in space group P2_1/c: a = 6.168 Å, b = 6.833 Å, c = 10.158 Å and β = 117.30° (Malcherek and Schlüter, Acta Crystallographica B, 2009; COD 9014704). The relaxed volume is 0.9% smaller. The relaxed crystal is more symmetric than the measured one: its cell's shape differs by strains of up to 1.2%, and its atoms are displaced by up to 0.20 Å. The measured crystal has twice as many atoms in its primitive cell.", "The measured magnetic order is antiferromagnetic, at low temperature, for the crystal whose published structure has space group P2_1/c (quoted by Zhao et al., arXiv:1904.03798, 2019).", "The measured Néel temperature is 18.1 K, the upper of two magnetic transitions, from the specific heat, for the crystal whose published structure has space group P2_1/c (quoted by Puphal et al., arXiv:1811.02462, 2018).", "A real order can be non-collinear, or repeat over a longer distance than any of the few arrangements that are calculated.", "Measured on Cu2Cl(OH)3 (atacamite, Pnma): density 3.76 g/cm³ (specific gravity).", "Measured on Cu2Cl(OH)3 (atacamite, Pnma): density 3.75 g/cm³.", "Measured on Cu2(OH)3Cl (phase not stated): density 3.75 g/cm³ (298 K).", "Measured on Cu4Cl2(OH)6 (atacamite, Pnma): formation enthalpy -396.2 kcal/mol.", "Measured on Cu4Cl2(OH)6 (atacamite, Pnma): formation enthalpy -396.2 kcal/mol, or -0.9545 eV/atom.", "Measured on Cu2H3ClO3 (P21/c): volume 10.57 Å³/atom (diffraction).", "Measured on Cu2H3ClO3 (P21/c): volume 10.53 Å³/atom (294 K, diffraction)."], "notes_on_the_results": {"notes": ["DFT reaches this structure both by itself and after a learned potential has taken the relaxation's first steps. No distortion of lower symmetry was looked for, except any that an order of spins or orbitals brings, so the crystal may be unstable against one.", "Through its 6 O, Cu1 shares edges with 6 Cu. Through their 4 O and 2 Cl, Cu2 and Cu3 each share edges with 6 Cu.", "The crystal lies 6 meV per atom above another structure of this formula, one from the Materials Project in space group P2_1/c. That structure has a formation energy of −0.917 eV per atom and 10.5 Å³ per atom, and is listed with 72 atoms in its primitive cell. On its own mesh of k-points, that structure's gap is 1.2 eV in r²SCAN (a full calculation may find another magnetic order, and a gap that differs by about 1 eV).", "Its opposed Cu moments are equal, as in an antiferromagnet, and it counts as ferrimagnetic only because no symmetry relates their sites.", "The band gap runs from the top of the valence bands at Γ in the spin of the negative moments to the bottom of the conduction bands at the zone-boundary point k = (1, 0, 0) in the other. The least direct gap within one spin lies at the zone-boundary point k = (1, 0, 0). Here k is in the reciprocal axes of the conventional cell.", "Without a U, the gap in r²SCAN of a compound with moments on an open d shell can be several times too narrow."]}, "run_times": {"relaxation_and_ground_state": ["r²SCAN single point, 8 runs (18 atoms): from 9 s (60 k-points, light settings) to 15 s (48 k-points, spin-polarised) on 4 vCPUs (AMD EPYC), summing to 1.7 min.", "r²SCAN single point, 13 runs (spin-polarised): from 6 s (18 atoms, 60 k-points, light settings) to 52 s (36 atoms, 96 k-points) on 16 vCPUs (AMD EPYC), summing to 2.9 min.", "r²SCAN relaxation, 10 runs (spin-polarised): from 11 s (18 atoms, 48 k-points, 6 steps) to 33 s (36 atoms, 98 k-points, 2 steps) on 16 vCPUs (AMD EPYC), summing to 3.4 min.", "r²SCAN single point with band energies, 3 runs (18 atoms, 192 k-points, spin-polarised): from 11 s (bands at 22 k-points) to 27 s (bands at 213 k-points) on 16 vCPUs (AMD EPYC), summing to 51 s.", "Together these used 2.0 vCPU-hours."]}}